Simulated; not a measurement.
{"formula": "Mg3Fe2Si3O12", "space_group": "Ia-3d", "property": "relaxed structure and formation energy", "method": {"name": "r²SCAN+U (U = 2.5 eV on Fe)", "program": "dft", "known_error": "On oxides and halides with a U in our tests, it missed measured formation enthalpies by 0.03 eV per atom and volumes by 1% on average. Its competing phases and elements may have used any of our builds. Put on one zero, their energies agreed within 0.13 meV per atom in nine of ten, but about one magnetic run in fifty ended in another state."}, "notes": ["A learned potential took the relaxation's first steps, and DFT finished it. No distortion of lower symmetry was looked for, except any that an order of spins or orbitals brings, so the crystal may be unstable against one.", "The hull is built from a list of measured and predicted phases of these elements, in the same method. Most of those were relaxed by a learned potential and then loosely by DFT, which in a few left the potential's cell as it was.", "The energies of the metals with a U, and of O₂, F₂ and Cl₂, each have a shift that is fitted to measured formation enthalpies.", "The formation energy is relative to hcp Mg, Fe's fitted energy, diamond Si and O₂'s fitted energy.", "Our list of phases has no other structure of this formula, so none was compared.", "In our tests on oxides, the gap in r²SCAN with a U missed measured ones by 0.5 eV on average, and was about as often too wide as too narrow.", "r²SCAN+U can choose the wrong magnetic order, or give one to a crystal that really has none."], "structure": {"cell": {"a": 11.67}, "sites": [["Mg", "24c", 0.125, 0, 0.25], ["Fe", "16a", 0, 0, 0], ["Si", "24d", 0.375, 0, 0.25], ["O", "96h", 0.0343, 0.0551, 0.6581]], "relaxed_in": "r²SCAN+U (U = 2.5 eV on Fe)", "before_relaxation": {"source": "a calculated one from the Materials Project", "space_group": "Ia-3d", "cell": {"a": 11.791}, "sites": [["Mg", "24c", 0.125, 0, 0.25], ["Fe", "16a", 0, 0, 0], ["Si", "24d", 0.375, 0, 0.25], ["O", "96h", 0.034, 0.0545, 0.658]]}}, "values": {"formation_energy_eV_per_atom": -2.724, "energy_above_hull_meV_per_atom": 70, "band_gap_eV": 2.98, "gap_is_direct": false, "least_direct_gap_eV": 3.01, "density_g_per_cm3": 3.85, "volume_Å3_per_atom": 9.93, "magnetic_order": "antiferromagnetic", "kind_of_order_is_decided_in_this_method": true, "net_moment_μB_per_formula_unit": 0.0, "dimensions_of_bonding": 3, "is_polar": false, "nearest_neighbours_Å": {"Si–O": 1.64, "Fe–O": 1.99, "Mg–O": 2.24}, "neighbours": {"Mg": "8 O (4 at 2.24 and 4 at 2.34 Å)", "Fe": "6 O at 1.99 Å [FeO₆ octahedron]", "Si": "4 O at 1.64 Å [SiO₄ tetrahedron, angles 100 to 115°]", "O": "1 Si at 1.64 Å, 1 Fe at 1.99 Å (Si–O–Fe 127°) and 2 Mg at 2.24 and 2.34 Å"}, "shortest_distances_of_other_pairs_Å": {"Mg–Si": 2.92, "Mg–Fe": 3.26, "Fe–Si": 3.26, "Mg–Mg": 3.57, "Si–Si": 3.57}, "lowest_mixture_of_other_formulas": [{"formula": "MgSiO3", "space_group": "P2_1/c", "share_of_atoms": 0.75, "formation_energy_eV_per_atom": -3.158, "structure_is_from": "the Materials Project"}, {"formula": "Fe2O3", "space_group": "R-3c", "share_of_atoms": 0.25, "formation_energy_eV_per_atom": -1.703, "structure_is_from": "the Materials Project"}], "energy_above_that_mixture_meV_per_atom": 70}, "measured": ["Measured: volume 9.45 Å³/atom (diffraction).", "Measured: volume 9.98 Å³/atom (diffraction)."], "notes_on_the_results": {"notes": ["Through its 8 O, Mg shares edges with 4 Mg, 4 Fe and 2 Si, and corners with 4 Si. Through its 6 O, Fe shares edges with 6 Mg, and corners with 6 Si. Through its 4 O, Si shares edges with 2 Mg, and corners with 4 Mg and 4 Fe.", "The relaxed crystal is itself among the listed phases, one from the Materials Project, and the Materials Project or the COD lists a sample in its space group.", "Occupations of the d shells' natural orbitals, out of 1 for each spin, with U = 2.5 eV on Fe: Fe, majority 1.00 × 3, 0.99 × 2 and minority 0.25 × 2, 0.08 × 2, 0.07.", "The band gap is indirect, from N to Γ. The least direct gap lies at N."]}, "run_times": {"relaxation_and_ground_state": ["The learned potential PET-OMat, first guess at the structure, which DFT may not use (80 atoms): 12 s on 4 vCPUs (AMD EPYC).", "r²SCAN+U single point, 19 runs (spin-polarised): from 12 s (80 atoms, 2×2×2 k-mesh, light settings) to 2.3 min (80 atoms, 4×4×4 k-mesh) on 16 vCPUs (Intel Xeon), summing to 11 min.", "r²SCAN+U single point (80 atoms, 2×2×2 k-mesh, spin-polarised, light settings): 46 s on 4 vCPUs (Intel Xeon).", "r²SCAN+U relaxation (80 atoms, 3×3×3 k-mesh, spin-polarised, 5 steps): 50 s on 16 vCPUs (Intel Xeon).", "r²SCAN+U single point (80 atoms, 3×3×3 k-mesh, spin-polarised): 2.2 min on 16 vCPUs (Intel Xeon).", "r²SCAN+U single point (80 atoms, 2×2×2 k-mesh, light settings): 62 s on 4 vCPUs (Intel Xeon).", "r²SCAN+U single point with band energies, 2 runs (80 atoms, 4×4×4 k-mesh, spin-polarised): 1.7 min (bands at 14 k-points) and 2.5 min (bands at 13 k-points) on 16 vCPUs (Intel Xeon).", "Together these used 4.9 vCPU-hours."]}}